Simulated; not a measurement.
{"material": "amorphous SiO₂/largely crystalline HfO₂ with an oxide layer of W, at 3.6×10¹⁴ cations/cm²", "family": "thinner and thicker dipole layers between amorphous silica and largely crystalline hafnia", "design": {"dopant": "W", "codopant": null, "share": 50, "cations": 4}, "added_cations_1e14_per_cm2": {"W": 3.63}, "method": "Learned potentials made this structure. NEP89 quenched the two films, and PET-MAD relaxed them, and then, with every mass set to 25 u, melted the middle of the stack at 5000 K, held it at 3200 K for 4.5 ps, cooled it to 1400 K in 9 ps and then to 100 K, and relaxed it. r²SCAN at 500 eV (PAW, Γ point, dipole correction) then relaxed it for up to 12 steps, towards 0.12 eV/Å. Atoms tagged 0 stayed where the potentials put them, and those tagged 2 moved as one body. The undoped stacks' and crystalline oxides' values were calculated beforehand in the DFT code, with the same PAW files. A threshold shift is the vacuum step of a blank, which is the same stack with a layer of HfO₂, less this stack's. The blank's layer has as many cations as this one. What HSE06 adds to the blank is taken from a blank with eight. No cell was tested for whether bonds still join the silica to the hafnia.", "check_against_measurements": "At this dose the method failed its check. With La, Al and Y, mean shifts from the blank were 0.165 V off, where predicting no shift gives 0.166, though the three came out in the measured order. From the stack with no layer, which wasn't the check's zero, they were 0.05 V off. The measured values were interpolated or scaled from other doses, and the other elements and quantities are unchecked at this one. No measured shift was compared for W.", "limits": "There is no silicon channel, gate metal or fixed charge, and the layer was put at the interface by hand. The potentials have no explicit long-range electrostatics. PET-MAD's energies favour large dipoles more than r²SCAN's do, so it probably exaggerates differences between layers. The slab's free faces can set its gap. The melt's height is fixed by an assumed volume for each oxide, which the added thickness mostly repeats.", "note": "This is one small glass. Its step scatters from glass to glass by 0.6 to 1.2 V, depending on the layer, so only the mean of many is a prediction. A state's shares are as the DFT code divides it among the atoms, and another division would give other shares.", "zero_of_the_shifts": "The blank only adds HfO₂ to HfO₂, which should shift nothing, yet its vacuum step lies 0.21 ± 0.05 V from that of the stack with no layer, for an unknown cause. So the zero of these shifts is unsure by about that much, and those from the blank were mostly more negative than the measured ones. This layer's mean shift is negative from the blank and positive from the stack with no layer, so the calculation doesn't show which way it moves a threshold.", "threshold_shift_of_all_cells_V": {"mean": -0.189, "standard_error": 0.075, "cells": 126, "mean_from_the_stack_with_no_layer": 0.023}, "r2SCAN": {"vacuum_step_hafnia_less_silica_eV": -0.815, "slab_gap_eV": 3.068, "highest_filled_state_shares": {"O": 0.95, "Si": 0.0, "Hf": 0.05, "W": 0.0}, "lowest_empty_state_shares": {"O": 0.37, "Si": 0.0, "Hf": 0.09, "W": 0.53}, "threshold_shift_V": 0.137, "largest_force_left_eV_per_angstrom": 0.097, "dopants": {"W": {"effective_coordination_number": 4.3, "oxygen_bond_angstrom": 1.83, "share_of_its_oxygens_on_Si": 0.1, "share_of_its_oxygens_on_Hf": 0.8}}, "Si_O_Si_bridges": 46, "oxygens_on_one_Si": 4, "O_O_bonds": 0}, "structure_from_the_learned_potentials": {"cell_angstrom": [10.5, 10.5, 29.0], "elements": "O Si O Si O O O O O O Si O Si O O O O Si O Si O O O Si O O Si O O O O Si Si Si O O Si O Si O O O O O O O Si Si Si O Si O Si Si O Si O O O O Si O Si Si O O O O O O Si O O Hf O O O O O O O Hf O O Hf O O Hf Hf Hf Hf O O O O O Hf O O O O O Hf O Hf Hf Hf O Hf O Hf Hf O O O Hf O Hf Hf O O O O Hf O O O O O O Hf O O Hf O O Hf O O Hf Hf O O O W O W W O O O O W O O O O O O O", "tags": "1000110001011011010110111001100111110001110011100010011110000100000001001121121222111222111222112121122121211221121121122122122221122211211222111111111111111111", "positions_angstrom": [[1.107, 3.005, 10.505], [8.499, 0.38, 6.59], [6.005, 5.307, 8.183], [9.253, 5.872, 7.125], [7.328, 9.099, 11.659], [6.917, 4.0, 10.18], [2.183, 1.842, 8.371], [8.112, 10.235, 8.034], [0.698, 2.908, 6.451], [6.392, 8.811, 9.283], [9.8, 2.844, 7.298], [0.723, 6.567, 10.382], [0.977, 1.789, 9.454], [5.594, 0.103, 7.564], [2.943, 3.838, 12.135], [3.847, 8.054, 16.357], [1.512, 9.627, 8.04], [6.341, 8.152, 10.771], [10.091, 1.973, 8.634], [9.77, 7.209, 9.826], [4.334, 3.996, 9.873], [7.318, 10.379, 5.578], [6.671, 0.742, 10.13], [4.022, 4.682, 11.311], [9.003, 0.546, 11.318], [7.854, 5.862, 6.293], [1.434, 7.113, 6.276], [0.389, 9.663, 12.469], [2.754, 8.482, 9.977], [1.994, 0.681, 6.011], [9.397, 4.352, 7.664], [1.165, 8.44, 13.134], [10.268, 10.082, 11.037], [1.411, 3.379, 12.027], [0.2, 7.15, 13.012], [4.885, 8.386, 11.407], [5.011, 2.874, 6.375], [5.503, 6.865, 6.075], [4.252, 7.87, 6.083], [6.606, 6.56, 10.875], [2.595, 8.126, 12.514], [0.917, 0.434, 10.304], [9.069, 6.907, 8.389], [4.816, 9.271, 5.367], [9.835, 8.798, 10.118], [3.471, 6.161, 11.018], [6.838, 5.04, 11.467], [2.5, 8.381, 8.431], [2.096, 2.129, 6.767], [8.59, 2.023, 6.568], [3.443, 7.749, 11.227], [5.71, 4.23, 5.794], [5.738, 3.947, 9.059], [10.484, 6.117, 11.801], [7.807, 4.567, 12.643], [7.43, 0.224, 11.517], [9.035, 6.361, 11.07], [1.685, 7.072, 7.896], [0.053, 6.23, 6.157], [9.991, 10.393, 6.284], [1.025, 9.971, 6.51], [5.372, 4.715, 12.204], [6.66, 10.376, 8.746], [6.28, 5.552, 6.582], [3.852, 8.416, 7.55], [5.303, 1.534, 5.493], [3.381, 3.003, 6.341], [5.571, 2.79, 7.92], [1.128, 8.597, 5.681], [6.364, 8.888, 18.023], [5.718, 0.02, 5.941], [2.946, 6.941, 5.59], [0.987, 0.184, 20.005], [8.075, 9.702, 17.57], [6.347, 9.255, 21.813], [6.892, 3.725, 16.51], [0.919, 7.912, 17.032], [6.344, 4.008, 21.814], [8.136, 2.668, 19.986], [8.097, 3.682, 23.625], [8.096, 8.934, 23.626], [4.594, 5.122, 22.108], [3.79, 7.911, 19.06], [4.678, 0.309, 19.66], [9.812, 1.622, 19.455], [9.845, 9.256, 21.81], [1.103, 1.24, 23.573], [8.095, 10.371, 22.1], [7.168, 3.808, 14.444], [2.795, 1.298, 19.299], [0.119, 3.751, 14.588], [9.848, 1.282, 21.619], [4.597, 1.24, 23.572], [2.843, 4.009, 21.815], [6.937, 1.045, 17.666], [1.216, 7.763, 19.711], [4.597, 10.37, 22.101], [1.201, 2.602, 19.234], [1.094, 3.68, 23.633], [2.414, 5.873, 17.777], [9.893, 0.297, 17.853], [6.346, 6.532, 21.623], [2.845, 7.786, 23.204], [8.32, 5.379, 19.977], [2.845, 2.533, 23.2], [5.455, 2.296, 16.929], [9.846, 2.536, 23.201], [0.409, 4.681, 12.412], [0.717, 9.338, 18.503], [1.091, 8.933, 23.627], [1.096, 5.121, 22.107], [9.859, 6.658, 19.537], [7.496, 10.224, 15.481], [2.848, 1.286, 21.612], [8.146, 0.108, 19.85], [0.851, 4.176, 17.953], [4.591, 3.68, 23.628], [7.751, 4.123, 18.476], [4.521, 9.416, 17.788], [9.849, 4.005, 21.814], [8.088, 1.243, 23.57], [1.106, 5.298, 19.907], [1.102, 6.493, 23.576], [1.094, 10.372, 22.099], [9.313, 8.406, 18.752], [2.85, 6.536, 21.62], [2.844, 9.26, 21.818], [9.845, 6.532, 21.623], [8.097, 6.492, 23.578], [9.533, 3.189, 18.048], [6.58, 1.408, 19.631], [6.344, 1.283, 21.614], [4.597, 8.93, 23.626], [6.346, 7.784, 23.205], [7.462, 6.017, 17.601], [1.571, 8.708, 14.683], [9.846, 7.788, 23.202], [3.675, 2.328, 17.87], [8.674, 8.124, 16.181], [6.344, 2.535, 23.198], [8.098, 5.122, 22.105], [4.596, 6.489, 23.582], [5.74, 2.267, 14.779], [9.835, 5.548, 15.176], [2.215, 7.458, 15.891], [2.549, 10.224, 18.022], [8.506, 6.364, 16.173], [6.092, 0.291, 14.573], [5.201, 9.478, 13.965], [2.154, 5.977, 15.008], [4.125, 5.319, 19.921], [9.955, 5.714, 17.724], [2.835, 6.455, 19.474], [8.863, 2.938, 14.682], [7.257, 5.857, 14.974], [6.852, 0.896, 12.876], [4.945, 0.333, 16.229], [5.966, 3.166, 18.799], [1.016, 2.48, 13.27], [1.167, 3.465, 16.176]]}, "structure_after_r2SCAN": {"cell_angstrom": [10.5, 10.5, 29.0], "elements": "O Si O Si O O O O O O Si O Si O O O O Si O Si O O O Si O O Si O O O O Si Si Si O O Si O Si O O O O O O O Si Si Si O Si O Si Si O Si O O O O Si O Si Si O O O O O O Si O O Hf O O O O O O O Hf O O Hf O O Hf Hf Hf Hf O O O O O Hf O O O O O Hf O Hf Hf Hf O Hf O Hf Hf O O O Hf O Hf Hf O O O O Hf O O O O O O Hf O O Hf O O Hf O O Hf Hf O O O W O W W O O O O W O O O O O O O", "tags": "1000110001011011010110111001100111110001110011100010011110000100000001001121121222111222111222112121122121211221121121122122122221122211211222111111111111111111", "positions_angstrom": [[1.1, 3.008, 10.527], [8.499, 0.38, 6.59], [6.005, 5.307, 8.183], [9.253, 5.872, 7.125], [7.277, 9.123, 11.687], [6.915, 4.006, 10.181], [2.183, 1.842, 8.371], [8.112, 10.235, 8.034], [0.698, 2.908, 6.451], [6.392, 8.812, 9.294], [9.8, 2.844, 7.298], [0.693, 6.626, 10.366], [0.975, 1.802, 9.463], [5.594, 0.103, 7.564], [2.906, 3.835, 12.165], [3.61, 8.124, 16.402], [1.512, 9.627, 8.04], [6.314, 8.164, 10.787], [10.091, 1.973, 8.634], [9.74, 7.26, 9.822], [4.342, 4.006, 9.895], [7.318, 10.379, 5.578], [6.641, 0.751, 10.12], [4.001, 4.668, 11.341], [8.943, 0.571, 11.355], [7.854, 5.862, 6.293], [1.434, 7.113, 6.276], [0.36, 9.705, 12.464], [2.756, 8.465, 9.973], [1.994, 0.681, 6.011], [9.397, 4.352, 7.664], [1.126, 8.481, 13.142], [10.216, 10.121, 11.047], [1.354, 3.413, 12.058], [0.15, 7.203, 12.99], [4.857, 8.384, 11.417], [5.011, 2.874, 6.375], [5.503, 6.865, 6.075], [4.252, 7.87, 6.083], [6.564, 6.565, 10.885], [2.542, 8.135, 12.506], [0.879, 0.447, 10.303], [9.069, 6.907, 8.389], [4.816, 9.271, 5.367], [9.777, 8.848, 10.111], [3.457, 6.151, 11.066], [6.834, 5.052, 11.465], [2.5, 8.381, 8.431], [2.096, 2.129, 6.767], [8.59, 2.023, 6.568], [3.416, 7.746, 11.246], [5.71, 4.23, 5.794], [5.738, 3.947, 9.059], [10.449, 6.178, 11.782], [7.806, 4.6, 12.642], [7.363, 0.25, 11.535], [8.996, 6.415, 11.055], [1.685, 7.072, 7.896], [0.053, 6.23, 6.157], [9.991, 10.393, 6.284], [1.025, 9.971, 6.51], [5.369, 4.686, 12.229], [6.66, 10.376, 8.746], [6.28, 5.552, 6.582], [3.852, 8.416, 7.55], [5.303, 1.534, 5.493], [3.381, 3.003, 6.341], [5.571, 2.79, 7.92], [1.128, 8.597, 5.681], [5.996, 9.087, 18.041], [5.718, 0.02, 5.941], [2.946, 6.941, 5.59], [0.578, 0.335, 19.939], [7.697, 9.841, 17.488], [5.932, 9.433, 21.757], [6.486, 3.872, 16.446], [0.599, 8.104, 16.939], [5.929, 4.186, 21.759], [7.721, 2.817, 19.916], [7.682, 3.86, 23.57], [7.682, 9.111, 23.57], [4.18, 5.3, 22.052], [3.418, 8.097, 19.066], [4.27, 0.462, 19.628], [9.408, 1.776, 19.405], [9.43, 9.434, 21.754], [0.688, 1.418, 23.517], [7.68, 10.549, 22.044], [6.9, 3.932, 14.407], [2.394, 1.438, 19.247], [-0.154, 3.839, 14.543], [9.434, 1.459, 21.563], [4.182, 1.418, 23.516], [2.428, 4.187, 21.759], [6.548, 1.205, 17.597], [0.822, 7.934, 19.642], [4.182, 10.548, 22.045], [0.804, 2.752, 19.201], [0.679, 3.858, 23.577], [2.073, 6.092, 17.719], [9.486, 0.456, 17.798], [5.931, 6.71, 21.567], [2.43, 7.964, 23.149], [7.91, 5.543, 19.903], [2.43, 2.711, 23.144], [5.047, 2.445, 16.851], [9.431, 2.713, 23.145], [0.373, 4.742, 12.375], [0.335, 9.49, 18.41], [0.676, 9.111, 23.571], [0.681, 5.298, 22.052], [9.449, 6.815, 19.478], [7.08, 10.271, 15.43], [2.433, 1.464, 21.557], [7.756, 0.275, 19.81], [0.48, 4.318, 17.929], [4.176, 3.858, 23.573], [7.324, 4.261, 18.423], [4.159, 9.593, 17.739], [9.434, 4.183, 21.758], [7.674, 1.421, 23.514], [0.713, 5.471, 19.847], [0.687, 6.67, 23.521], [0.68, 10.55, 22.044], [8.931, 8.558, 18.682], [2.435, 6.714, 21.565], [2.429, 9.438, 21.762], [9.43, 6.71, 21.567], [7.683, 6.67, 23.522], [9.152, 3.395, 18.02], [6.174, 1.541, 19.569], [5.929, 1.46, 21.558], [4.182, 9.107, 23.57], [5.932, 7.962, 23.149], [7.228, 6.139, 17.49], [1.488, 8.75, 14.687], [9.431, 7.966, 23.146], [3.273, 2.454, 17.811], [8.381, 8.267, 16.102], [5.929, 2.712, 23.142], [7.683, 5.3, 22.05], [4.181, 6.667, 23.526], [5.434, 2.387, 14.674], [9.66, 5.685, 15.109], [1.986, 7.474, 15.962], [2.178, 10.375, 17.972], [8.315, 6.501, 16.1], [5.745, 0.442, 14.486], [4.772, 9.715, 13.828], [1.969, 6.034, 15.011], [3.722, 5.495, 19.873], [9.692, 5.923, 17.648], [2.445, 6.66, 19.456], [8.58, 3.061, 14.752], [7.076, 5.952, 14.886], [6.706, 0.943, 12.845], [4.578, 0.485, 16.154], [5.546, 3.291, 18.733], [0.87, 2.559, 13.301], [0.828, 3.592, 16.169]]}, "run_times": ["melt and quench of 2 cells with the learned potential PET-MAD, 64 runs (160 atoms): 2,167 to 4,503 s each on 4 vCPUs (AMD EPYC, Intel Xeon).", "r²SCAN relaxation, 128 runs (160 atoms): 120 to 863 s each on 16 vCPUs (AMD EPYC, Intel Xeon).", "HSE06 single point, 4 runs (160 atoms): 440 to 1,287 s each on 16 vCPUs (AMD EPYC, Intel Xeon)."]}